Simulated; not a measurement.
{"material": "amorphous SiO₂/largely crystalline HfO₂ with an oxide layer of 75% Sr and 25% Pr", "family": "dipole layers between amorphous silica and largely crystalline hafnia", "design": {"dopant": "Sr", "codopant": "Pr", "share": 25}, "added_cations_1e14_per_cm2": {"Pr": 1.81, "Sr": 5.44}, "method": "Learned potentials made this structure. NEP89 quenched the two films, and PET-MAD relaxed them, and then, with every mass set to 25 u, melted the middle of the stack at 5000 K, held it at 3200 K for 4.5 ps, cooled it to 1400 K in 9 ps and then to 100 K, and relaxed it. r²SCAN in our DFT code at 500 eV (PAW, Γ point, dipole correction) then relaxed it for up to 12 steps, towards 0.12 eV/Å. Atoms tagged 0 stayed where the potentials put them, and those tagged 2 moved as one body. The undoped stacks' and crystalline oxides' values were calculated beforehand in our DFT code, with the same PAW files. A threshold shift is the vacuum step of a blank, which is the same stack with a layer of HfO₂, less this stack's. The learned potential is poor for open 4f shells, so it melted La in place of Pr, and only the DFT relaxation tells the two apart. There Pr is trivalent, with its 4f electrons held in the core, so their levels are left out of the gap.", "check_against_measurements": "This method missed its check: for six elements, differences between mean shifts were 0.32 V off, where 0.25 was allowed and predicting no change gives 0.44. That supports a large change's direction, and not its size. The other quantities are unchecked. No measured shift was compared for Pr. Measured with Sr alone, in other stacks: the most negative of five caps of unknown dose (Kirsch et al., Applied Physics Letters, 2008), whose shifts were 0.25 to 0.6 V in size (Sivasubramani et al., VLSI Symposium 2007).", "limits": "There is no silicon channel, gate metal or fixed charge, and the layer was put at the interface by hand. The potentials have no explicit long-range electrostatics. PET-MAD's energies favour large dipoles more than r²SCAN's do, so it probably exaggerates differences between layers. The slab's free faces can set its gap. The melt's height is fixed by an assumed volume for each oxide, which the added thickness mostly repeats.", "note": "This is one small glass. Its step scatters from glass to glass by 0.6 to 1.2 V, depending on the layer, so only the mean of many is a prediction. A state's shares are as our DFT code divides it among the atoms, and another division would give other shares.", "caution": "Some of these results are doubtful; see the notes after them.", "zero_of_the_shifts": "The blank only adds HfO₂ to HfO₂, which should shift nothing, yet its vacuum step lies 0.26 ± 0.05 V from that of the stack with no layer, for an unknown cause. So the zero of these shifts is unsure by about that much, and those from the blank were mostly more negative than the measured ones.", "threshold_shift_of_all_cells_V": {"mean": -0.888, "standard_error": 0.077, "cells": 127, "mean_from_the_stack_with_no_layer": -0.621}, "r2SCAN": {"vacuum_step_hafnia_less_silica_eV": 0.255, "slab_gap_eV": 3.701, "highest_filled_state_shares": {"O": 0.94, "Si": 0.0, "Hf": 0.05, "Sr": 0.01, "Pr": 0.0}, "lowest_empty_state_shares": {"O": 0.68, "Si": 0.26, "Hf": 0.0, "Sr": 0.03, "Pr": 0.02}, "threshold_shift_V": -1.848, "largest_force_left_eV_per_angstrom": 0.104, "dopants": {"Pr": {"effective_coordination_number": 5.99, "oxygen_bond_angstrom": 2.445, "share_of_its_oxygens_on_Si": 0.62, "share_of_its_oxygens_on_Hf": 0.46}, "Sr": {"effective_coordination_number": 5.58, "oxygen_bond_angstrom": 2.545, "share_of_its_oxygens_on_Si": 0.52, "share_of_its_oxygens_on_Hf": 0.56}}, "Si_O_Si_bridges": 42, "oxygens_on_one_Si": 12, "O_O_bonds": 0}, "structure_from_the_learned_potentials": {"cell_angstrom": [10.5, 10.5, 29.0], "elements": "O O O Si O O Si O O Si Si Si O O Si Si O Si O Si O Si Si Si O O Si O Si O O O Si Si O O Si O O Si O O Si O O O O O O O O O O Si O Si Si O O Si O O O O O O O O Si O O O O O O O Hf Hf Hf Hf Hf Hf O Hf O Hf O O O O Hf O Hf O O O Hf O O Hf O O O O O O Hf Hf O O O O Hf Hf O O O O O O O O O O Hf O O O O O Hf Hf Hf Hf O Hf O Hf O O O O O Hf Sr Sr Pr O O Sr Sr O Sr O Sr O Pr O O O O", "tags": "10010000100000111011110111110010001010000100001011110011000110000111010121122221211111121222112222112211111121212121211121222121221122221212122111111111111111111", "positions_angstrom": [[5.776, 2.44, 12.696], [1.394, 6.51, 7.422], [8.62, 4.161, 5.165], [0.423, 6.465, 10.925], [8.257, 10.079, 8.704], [5.277, 7.773, 5.637], [3.845, 8.242, 6.204], [9.301, 0.424, 6.603], [5.405, 8.067, 10.307], [4.896, 7.31, 8.915], [1.675, 0.043, 8.79], [8.517, 4.153, 8.293], [9.757, 8.275, 7.336], [2.667, 0.768, 7.753], [6.674, 7.668, 11.408], [6.916, 2.412, 11.552], [1.359, 10.485, 17.646], [6.628, 7.547, 6.49], [4.118, 6.039, 9.574], [5.222, 2.588, 14.283], [3.838, 2.072, 9.687], [7.267, 7.49, 14.251], [4.367, 3.67, 6.208], [2.396, 7.788, 12.792], [0.936, 0.348, 12.786], [6.95, 6.072, 11.284], [8.226, 5.108, 11.2], [0.917, 7.574, 12.018], [2.022, 5.938, 6.04], [6.277, 7.185, 8.057], [7.853, 8.63, 11.054], [3.202, 4.806, 6.073], [3.911, 0.792, 6.743], [8.727, 9.536, 7.254], [6.313, 2.488, 9.876], [3.847, 7.892, 7.808], [2.283, 0.109, 11.975], [3.892, 2.138, 5.785], [4.679, 3.568, 7.797], [0.535, 7.675, 8.143], [0.061, 2.708, 6.334], [6.253, 7.815, 12.97], [7.195, 4.681, 5.835], [7.486, 8.92, 6.423], [1.434, 8.998, 8.386], [0.747, 5.16, 5.323], [3.031, 9.2, 12.318], [3.81, 9.864, 5.962], [10.444, 7.193, 9.58], [7.911, 3.677, 11.835], [6.134, 7.501, 15.416], [3.807, 4.096, 11.329], [7.202, 4.192, 7.373], [10.064, 4.243, 5.984], [1.641, 4.96, 14.901], [3.29, 5.565, 10.895], [5.148, 2.332, 8.725], [7.341, 6.294, 5.774], [0.371, 0.977, 8.589], [3.09, 2.619, 11.028], [1.949, 10.478, 10.36], [2.702, 7.331, 5.45], [9.688, 4.899, 7.436], [8.979, 2.593, 8.409], [5.714, 4.137, 5.357], [1.697, 5.55, 10.557], [9.686, 5.705, 11.718], [8.439, 4.94, 9.635], [9.943, 1.676, 7.458], [3.411, 6.584, 12.188], [5.21, 1.019, 7.739], [3.716, 3.249, 14.275], [9.945, 0.865, 23.835], [2.55, 1.967, 19.735], [8.857, 1.119, 16.624], [1.196, 3.259, 21.819], [2.948, 4.676, 22.3], [1.196, 2.013, 23.407], [8.202, 7.258, 23.41], [6.52, 7.491, 17.392], [6.448, 4.677, 22.3], [9.628, 5.912, 18.304], [3.179, 4.569, 20.1], [8.316, 8.963, 19.72], [7.796, 5.909, 14.184], [1.286, 3.669, 19.623], [1.556, 3.454, 17.495], [8.207, 8.507, 21.828], [9.839, 4.467, 20.173], [1.198, 5.786, 22.02], [9.949, 9.922, 22.313], [1.199, 8.508, 21.827], [1.856, 5.361, 16.876], [7.861, 9.001, 17.792], [9.952, 8.554, 23.79], [2.947, 8.556, 23.783], [8.197, 2.011, 23.405], [2.946, 3.308, 23.775], [8.401, 6.477, 16.709], [4.777, 5.23, 18.808], [9.946, 3.307, 23.78], [4.697, 0.538, 22.016], [8.644, 4.044, 17.872], [0.881, 1.682, 15.499], [6.47, 9.662, 20.207], [2.833, 9.702, 20.171], [4.664, 9.133, 19.442], [10.141, 2.508, 16.859], [4.699, 5.79, 22.012], [9.522, 3.995, 15.489], [6.445, 3.307, 23.771], [1.067, 5.566, 18.778], [2.945, 9.924, 22.309], [8.04, 3.307, 19.727], [2.952, 6.113, 23.829], [6.426, 4.45, 20.1], [8.199, 0.534, 22.021], [6.807, 1.838, 19.475], [9.978, 9.954, 20.14], [10.413, 2.124, 19.044], [2.947, 0.868, 23.831], [6.184, 3.754, 14.96], [1.195, 0.536, 22.022], [4.695, 3.264, 21.817], [6.447, 9.925, 22.309], [4.639, 3.26, 18.168], [6.449, 6.114, 23.828], [5.13, 8.952, 17.503], [8.203, 3.258, 21.819], [8.2, 5.787, 22.017], [7.639, 4.716, 15.955], [4.723, 2.227, 19.785], [4.696, 2.014, 23.401], [4.7, 7.26, 23.407], [9.948, 6.112, 23.833], [9.949, 4.674, 22.305], [3.684, 5.888, 17.174], [1.199, 7.259, 23.411], [0.379, 6.744, 16.717], [6.45, 8.556, 23.78], [4.59, 0.571, 18.753], [4.698, 8.512, 21.825], [6.445, 0.867, 23.829], [1.24, 0.382, 19.484], [9.606, 10.253, 11.008], [4.306, 5.748, 14.659], [10.225, 6.402, 14.539], [6.232, 5.388, 17.337], [8.633, 8.345, 14.389], [3.171, 1.56, 16.783], [6.552, 0.558, 17.124], [1.537, 2.854, 11.228], [6.396, 10.298, 9.912], [3.355, 1.354, 12.112], [10.289, 9.857, 15.829], [5.197, 1.294, 15.22], [1.44, 2.865, 13.678], [8.692, 7.07, 19.495], [5.407, 7.134, 19.199], [7.707, 1.051, 11.499], [2.109, 7.594, 14.323]]}, "structure_after_r2SCAN": {"cell_angstrom": [10.5, 10.5, 29.0], "elements": "O O O Si O O Si O O Si Si Si O O Si Si O Si O Si O Si Si Si O O Si O Si O O O Si Si O O Si O O Si O O Si O O O O O O O O O O Si O Si Si O O Si O O O O O O O O Si O O O O O O O Hf Hf Hf Hf Hf Hf O Hf O Hf O O O O Hf O Hf O O O Hf O O Hf O O O O O O Hf Hf O O O O Hf Hf O O O O O O O O O O Hf O O O O O Hf Hf Hf Hf O Hf O Hf O O O O O Hf Sr Sr Pr O O Sr Sr O Sr O Sr O Pr O O O O", "tags": "10010000100000111011110111110010001010000100001011110011000110000111010121122221211111121222112222112211111121212121211121222121221122221212122111111111111111111", "positions_angstrom": [[5.705, 2.428, 12.533], [1.394, 6.51, 7.422], [8.62, 4.161, 5.165], [0.404, 6.47, 10.904], [8.257, 10.079, 8.704], [5.277, 7.773, 5.637], [3.845, 8.242, 6.204], [9.301, 0.424, 6.603], [5.374, 8.102, 10.275], [4.896, 7.31, 8.915], [1.675, 0.043, 8.79], [8.517, 4.153, 8.293], [9.757, 8.275, 7.336], [2.667, 0.768, 7.753], [6.66, 7.659, 11.32], [6.922, 2.412, 11.484], [1.415, 10.424, 17.435], [6.628, 7.547, 6.49], [4.112, 6.048, 9.576], [5.195, 2.582, 14.132], [3.876, 2.054, 9.712], [7.297, 7.499, 14.086], [4.367, 3.67, 6.208], [2.352, 7.825, 12.779], [0.868, 0.342, 12.71], [6.886, 6.057, 11.199], [8.195, 5.123, 11.193], [0.891, 7.6, 11.97], [2.022, 5.938, 6.04], [6.277, 7.185, 8.057], [7.866, 8.572, 10.933], [3.202, 4.806, 6.073], [3.911, 0.792, 6.743], [8.727, 9.536, 7.254], [6.355, 2.5, 9.813], [3.847, 7.892, 7.808], [2.247, 0.124, 11.964], [3.892, 2.138, 5.785], [4.679, 3.568, 7.797], [0.535, 7.675, 8.143], [0.061, 2.708, 6.334], [6.236, 7.871, 12.859], [7.195, 4.681, 5.835], [7.486, 8.92, 6.423], [1.434, 8.998, 8.386], [0.747, 5.16, 5.323], [3.013, 9.228, 12.318], [3.81, 9.864, 5.962], [10.42, 7.187, 9.558], [7.897, 3.679, 11.801], [6.203, 7.486, 15.272], [3.788, 4.114, 11.308], [7.202, 4.192, 7.373], [10.064, 4.243, 5.984], [1.664, 5.028, 14.706], [3.265, 5.58, 10.89], [5.148, 2.332, 8.725], [7.341, 6.294, 5.774], [0.371, 0.977, 8.589], [3.081, 2.628, 11.02], [1.992, 10.472, 10.339], [2.702, 7.331, 5.45], [9.688, 4.899, 7.436], [8.979, 2.593, 8.409], [5.714, 4.137, 5.357], [1.677, 5.56, 10.53], [9.667, 5.718, 11.694], [8.443, 4.948, 9.625], [9.943, 1.676, 7.458], [3.366, 6.614, 12.173], [5.21, 1.019, 7.739], [3.69, 3.229, 14.186], [9.995, 0.853, 23.564], [2.584, 1.967, 19.448], [8.855, 1.17, 16.414], [1.246, 3.246, 21.548], [2.998, 4.664, 22.029], [1.245, 2.001, 23.135], [8.251, 7.246, 23.139], [6.649, 7.468, 17.237], [6.497, 4.665, 22.028], [9.655, 5.892, 18.091], [3.235, 4.546, 19.835], [8.356, 8.971, 19.461], [7.792, 5.913, 13.941], [1.331, 3.679, 19.37], [1.577, 3.521, 17.246], [8.257, 8.495, 21.556], [9.86, 4.488, 19.891], [1.247, 5.774, 21.748], [9.998, 9.91, 22.042], [1.249, 8.495, 21.555], [1.888, 5.444, 16.681], [8.002, 9.035, 17.505], [10.001, 8.542, 23.518], [2.997, 8.544, 23.512], [8.247, 1.999, 23.134], [2.995, 3.296, 23.504], [8.487, 6.421, 16.413], [4.842, 5.206, 18.582], [9.996, 3.295, 23.509], [4.746, 0.525, 21.745], [8.686, 4.025, 17.594], [0.904, 1.652, 15.345], [6.523, 9.65, 19.923], [2.874, 9.698, 19.917], [4.702, 9.097, 19.204], [10.162, 2.528, 16.646], [4.748, 5.778, 21.74], [9.574, 3.978, 15.181], [6.494, 3.295, 23.499], [1.114, 5.599, 18.583], [2.995, 9.912, 22.038], [8.082, 3.275, 19.471], [3.002, 6.101, 23.557], [6.496, 4.446, 19.832], [8.249, 0.522, 21.749], [6.839, 1.826, 19.253], [10.023, 9.939, 19.874], [10.45, 2.132, 18.792], [2.996, 0.855, 23.56], [6.175, 3.766, 14.73], [1.244, 0.523, 21.75], [4.744, 3.252, 21.545], [6.496, 9.913, 22.037], [4.704, 3.237, 17.923], [6.498, 6.102, 23.556], [5.258, 8.92, 17.294], [8.252, 3.246, 21.547], [8.249, 5.775, 21.745], [7.676, 4.68, 15.715], [4.743, 2.2, 19.541], [4.745, 2.001, 23.129], [4.75, 7.248, 23.135], [9.997, 6.1, 23.561], [9.998, 4.661, 22.033], [3.733, 5.891, 16.969], [1.248, 7.247, 23.14], [0.398, 6.818, 16.581], [6.499, 8.544, 23.509], [4.619, 0.544, 18.514], [4.748, 8.5, 21.553], [6.494, 0.855, 23.558], [1.287, 0.365, 19.252], [9.595, 10.204, 11.027], [4.396, 5.721, 14.546], [10.196, 6.416, 14.43], [6.298, 5.372, 17.095], [8.663, 8.357, 14.183], [3.191, 1.548, 16.568], [6.583, 0.535, 16.927], [1.524, 2.862, 11.143], [6.395, 10.312, 9.912], [3.295, 1.376, 12.121], [10.266, 9.823, 15.725], [5.232, 1.278, 15.041], [1.4, 2.955, 13.605], [8.521, 7.039, 19.135], [5.459, 7.104, 18.978], [7.715, 1.05, 11.464], [2.003, 7.685, 14.299]]}, "notes_on_the_results": {"known_limit": "Where our DFT code holds a lanthanide's 4f shell in the core, it uses pslibrary's PAW files with an added f projector. That projector was set by agreement with VASP, so a repeat in VASP isn't wholly independent. "}, "run_times": ["melt and quench of 2 cells with the learned potential PET-MAD, 64 runs (161 atoms): 2,069 to 5,123 s each on 4 vCPUs (AMD EPYC, Intel Xeon).", "r²SCAN relaxation in our DFT code, 127 runs (161 atoms): 134 to 1,292 s each on 16 vCPUs (AMD EPYC, Intel Xeon).", "HSE06 single point in our DFT code, 4 runs (161 atoms): 418 to 782 s each on 16 vCPUs (AMD EPYC, Intel Xeon)."]}